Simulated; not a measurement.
{"formula": "MgCr2O4", "space_group": "Cmcm", "property": "the elastic constants, and the bulk, shear and Young's moduli", "method": {"name": "small strains, starting from the crystal as relaxed in AM05", "program": "VASP 6.6.1", "run_in": "AM05", "as_run": ["VASP strained the relaxed crystal, in AM05."], "in_general": "The cell is strained slightly along each independent direction, its atoms are relaxed, and the elastic constants are read from the stresses, in the ground state's own method and magnetic order. The moduli are Hill's means for a dense polycrystal at 0 K. They say how a perfect crystal gives at first, and nothing of when it yields or breaks. Our DFT code, VASP or ABINIT gives the forces and stresses, and our own scripts fit the constants to them. Outside our DFT code they also relax the atoms, and they correct VASP's stress for its cutoff."}, "notes": ["VASP strained the relaxed crystal, in AM05."], "values": {"bulk_modulus_in_GPa": 195, "shear_modulus_in_GPa": 101, "Young's_modulus_in_GPa": 259}, "structure": {"cell": {"a": 2.785, "b": 9.51, "c": 9.668}, "sites": [["Mg", "4c", 0, 0.1127, 0.25], ["Cr", "8f", 0, 0.3664, 0.0721], ["O", "4a", 0, 0, 0], ["O", "4c", 0, 0.459, 0.25], ["O", "8f", 0, 0.2731, 0.6144]], "relaxed_in": "AM05", "starting_structure": "a calculated one from the Materials Project"}, "notes_on_the_results": {"notes": ["Elastic constants in GPa (atoms relaxed under strains of about 1%, x along a and y in the plane of a and b, averaged over magnetic domains): C₁₁ = 341, C₁₂ = 119, C₁₃ = 76.0, C₂₂ = 360, C₂₃ = 147, C₃₃ = 374, C₄₄ = 119, C₅₅ = 51.5, C₆₆ = 124.", "A polycrystal, by Hill's mean: bulk modulus 195 GPa, shear modulus 101 GPa, Young's modulus 259 GPa, Poisson's ratio 0.28."]}, "run_times": {"this_calculation": ["The learned potential PET-OMat, finite-difference Hessian to precondition DFT's relaxation, 9 runs (28 atoms): 11 to 13 s each on 4 vCPUs (Intel Xeon), summing to 1.8 min.", "VASP, AM05 relaxation in a fixed cell for the elastic constants, 9 runs (28 atoms, 90 k-points, spin-polarised): from 9.9 min (3 steps) to 41 min (5 steps) on 32 vCPUs, summing to 3.5 h.", "Together these used 113 vCPU-hours."]}}